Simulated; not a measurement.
{"formula": "C6H15Cl2N", "space_group": "P-1", "property": "band gap", "method": {"name": "HSE06, without phonons or spin–orbit coupling, but for the values that name the coupling", "program": "dft", "known_error": "In our tests on crystals of molecules or rare-gas atoms, HSE06's gap was 2 to 4.6 eV narrower than our G₀W₀'s and 3.8 narrower than one measured band gap, though 0.3 above one edge of absorption."}, "notes": ["HSE06's band edges were sought on its k-mesh, at points where the ground state's bands lie at or near their edges, and where its own levels pointed to a narrower gap. So a place that symmetry doesn't fix is usually taken from those bands, and is only rough.", "Coordinates of k are in the reciprocal axes of the conventional cell."], "values": {"band_gap_eV": 6.08, "gap_type": "indirect, but nearly direct", "valence_top_at": "zone-boundary point k = (0.5, −0.5, 0)", "conduction_bottom_at": "near k = (0.24, −0.28, 0.05)", "least_direct_gap_eV": 6.09, "least_direct_gap_at": "zone-boundary point k = (0.5, −0.5, 0)", "band_gap_with_spin_orbit_eV": 6.07}, "structure": {"cell": {"a": 6.884, "b": 7.973, "c": 8.6, "alpha": 67.61, "beta": 84.49, "gamma": 89.15}, "sites": [["C", "2i", 0.1524, 0.4267, 0.2875], ["C", "2i", 0.1692, 0.8572, 0.3846], ["C", "2i", 0.2307, 0.2516, 0.8756], ["C", "2i", 0.2725, 0.2601, 0.3092], ["C", "2i", 0.2997, 0.9864, 0.2371], ["C", "2i", 0.3205, 0.295, 0.0102], ["H", "2i", -0.0013, 0.3981, 0.2833], ["H", "2i", 0.0193, 0.8593, 0.3523], ["H", "2i", 0.0792, 0.2918, 0.8671], ["H", "2i", 0.0789, 0.1768, 0.1793], ["H", "2i", 0.1638, 0.4629, 0.3963], ["H", "2i", 0.1701, 0.8854, 0.4992], ["H", "2i", 0.2024, 0.5432, 0.1737], ["H", "2i", 0.2238, 0.7207, 0.4144], ["H", "2i", 0.2412, 0.1103, 0.8892], ["H", "2i", 0.2364, 0.1551, 0.4341], ["H", "2i", 0.2987, 0.948, 0.1281], ["H", "2i", 0.2947, 0.4366, 0.9911], ["H", "2i", 0.4297, 0.2879, 0.2926], ["H", "2i", 0.4505, 0.9891, 0.2655], ["H", "2i", 0.4773, 0.2715, 0.0081], ["N", "2i", 0.2318, 0.1788, 0.1835], ["Cl", "2i", 0.2083, 0.8159, 0.8479], ["Cl", "2i", 0.364, 0.3817, 0.6762]], "relaxed_in": "r²SCAN+rVV10", "starting_structure": "a measured one from the Crystallography Open Database"}, "ground_state": {"method": "r²SCAN+rVV10", "program": "dft", "energy_above_hull_meV_per_atom": 95, "band_gap_eV": 5.0, "magnetic_order": "none"}, "notes_on_the_results": {"notes": ["At their nearest, the two edges' k-points lie 0.29 Å⁻¹ apart.", "The gap with spin–orbit coupling is HSE06's, less the 0.01 eV that the coupling takes from the gap in r²SCAN on this structure.", "The remaining notes are on the crystal's structure and ground state.", "Its volume ends 5% smaller than in the measured structure from which it began. The calculation leaves out thermal and zero-point expansion."]}, "run_times": {"this_property": ["HSE06 single point with band energies (48 atoms, 18 k-points, bands at 7 k-points): 37 s on 16 vCPUs (AMD EPYC).", "r²SCAN single point, 2 runs (48 atoms): 7 s (24 k-points) and 16 s (96 k-points) on 16 vCPUs.", "r²SCAN single point with band energies, 3 runs (48 atoms, 24 k-points): from 10 s (bands at 108 k-points) to 11 s (bands at 53 k-points) on 16 vCPUs (AMD EPYC), summing to 31 s.", "r²SCAN+SOC single point with band energies (48 atoms, 24 k-points, with a search for the band edges over many further k-points): 17 s on 16 vCPUs (Intel Xeon).", "Together these used 29 vCPU-minutes.", "Of these, the runs added for a study of the band edges with spin–orbit coupling (methods run: r²SCAN, r²SCAN+SOC) used 19 vCPU-minutes.", "A calculation may also rest on runs that weren't added for it."]}}